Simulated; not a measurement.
{"formula": "AgScSe2", "space_group": "P-3m1", "property": "orbital make-up of the electronic states", "method": {"name": "r²SCAN, with Löwdin's projections of the states", "program": "our DFT code", "known_error": "In our tests on 61 crystals, our DFT code and VASP agreed within 0.05 eV on a centre and 1 point on a share nine times in ten, but another choice of orbitals often changes a share by 10 to 60% of itself, and typically moves a centre by 0.1 eV, or by 0.3 for an early metal's d and 0.7 for a metal's p."}, "notes": ["Our DFT code projects the states on free atoms' orbitals, made orthogonal by Löwdin's method, and our own script averages over energy, so counts and shares are approximate.", "A shell's centre is the mean energy of the middle 80% of its filled states, over all its element's atoms, and its marks are the means around their 10% and 90% points. Its count includes its share of the bonds, so a formally empty shell has one too.", "Energies are from the valence-band top, and states are counted down to −12 eV, or −17 for Sc 3d and Se 4p. A shell may have gaps between its marks, so its centre is a mean and needn't be a level. Weight in a distant band can pull a mark far out, and the centre too.", "The shares of the highest filled and the lowest empty state are means over any states that are degenerate with them. Those within 0.3 eV can differ, since a flatter band nearby can outweigh that state.", "The rest of the states lies in shells that aren't named, such as most elements' outer s, or in no orbital, as between the atoms. Most metals' empty p shells aren't projected on, so their neighbours' counts and shares take in part of that weight.", "The d shell of Sc is wide enough to take in part of the neighbours' states, so its weight in the filled states can be too high.", "These states are calculated without spin–orbit coupling, which would split Se 4p.", "The remaining notes are on the crystal's structure and ground state.", "r²SCAN puts Cu's and Ag's filled d levels too high, so such a compound's gap is typically 0.6 to 1.1 eV too narrow, and can close."], "structure": {"cell": {"a": 3.896, "c": 6.626}, "sites": [["Ag", "1a", 0, 0, 0], ["Sc", "1b", 0, 0, 0.5], ["Se", "2d", "1/3", "2/3", 0.2683]], "relaxed_in": "r²SCAN", "starting_structure": "a calculated one from the Materials Project"}, "values": {"filled_shells": {"Ag 4d": {"electrons_per_atom": 9.9, "centre_eV": -3.58, "lower_mark_eV": -4.5, "upper_mark_eV": -1.9}, "Sc 3d": {"electrons_per_atom": 1.7, "centre_eV": null, "lower_mark_eV": null, "upper_mark_eV": -1.1}, "Se 4p": {"electrons_per_atom": 4.8, "centre_eV": -2.92, "lower_mark_eV": -4.8, "upper_mark_eV": -0.9}}, "shares_within_0.3_eV_of_the_valence_band_top_percent": {"Se 4p": 79, "Ag 4d": 16, "Sc 3d": 3, "the rest": 2}, "shares_within_0.3_eV_of_the_conduction_band_bottom_percent": {"Sc 3d": 77, "Se 4p": 9, "Ag 4d": 1, "the rest": 12}, "shares_of_the_highest_filled_state_percent": {"Se 4p": 85, "Ag 4d": 14, "the rest": 1}, "shares_of_the_lowest_empty_state_percent": {"Sc 3d": 86, "Se 4p": 6, "the rest": 9}}, "ground_state": {"method": "r²SCAN", "program": "our DFT code", "energy_above_hull_meV_per_atom": 0, "magnetic_order": "none"}, "notes_on_the_results": {"notes": ["Part of Sc 3d lies far down, among the s bands, which pull its lower mark down to −8.7 eV, and can pull its centre too, which comes out at −2.79 eV, so neither is given as a value."]}, "run_times": {"this_property": ["Our DFT code, r²SCAN single point with density of states (4 atoms, 256 k-points, 2,601-point k-mesh for the density of states): 9 s on 4 vCPUs (AMD EPYC)."]}}